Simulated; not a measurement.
{"material": "amorphous Ge₄₄In₁₁Se₂₆Te₁₉", "nominal_atomic_percent": {"Ge": 44.0, "In": 11.0, "Se": 26.0, "Te": 19.0}, "how_its_cells_were_made": "A learned potential (a NEP) cooled 6 melts of about 99 atoms (starting temperature 1200 K) at 0.7 K/ps, under 0.3 GPa, and another, PET-MAD, annealed them. VASP, in r²SCAN+rVV10 without spin, then relaxed each glass's atoms and volume at 0 K. The melts were cooled under a load, which was chosen to bring six trial glasses near their measured densities. So fast a quench leaves more disorder than a real glass has, and the composition may really crystallise or unmix.", "cell": "Number 2 of 6. One cell's values scatter about the glass's.", "atoms_in_the_cell": {"Ge": 44, "In": 12, "Se": 26, "Te": 19}, "structure": {"method": "A learned potential's quench, last relaxed in r²SCAN+rVV10 by our DFT code.", "cubic_cell_side_angstrom": 14.051, "positions_angstrom": {"Ge": [[12.89, 9.94, 11.09], [7.45, 6.55, 13.09], [0.36, 1.83, 3.42], [0.35, 2.27, 9.34], [12.6, 0.61, 10.24], [4.31, 5.11, 6.67], [8.84, 5.65, 7.63], [6.12, 8.92, 7.86], [12.5, 8.48, 0.31], [1.12, 13.07, 6.26], [7.72, 10.88, 7.91], [6.54, 6.44, 7.0], [11.05, 3.34, 12.72], [1.7, 3.04, 5.18], [9.06, 2.63, 11.24], [9.77, 1.62, 5.42], [5.51, 8.16, 13.3], [2.51, 12.12, 12.54], [2.81, 1.57, 9.25], [6.33, 10.68, 13.22], [6.94, 13.29, 7.75], [1.9, 10.1, 5.73], [4.42, 4.95, 1.18], [4.79, 13.0, 2.15], [10.52, 9.09, 10.95], [7.21, 12.43, 2.44], [2.01, 7.56, 5.88], [8.8, 0.87, 7.66], [9.72, 10.97, 9.44], [10.71, 10.43, 0.69], [12.59, 5.89, 9.05], [2.83, 12.76, 3.75], [0.2, 10.08, 2.64], [10.79, 6.58, 10.81], [12.01, 1.06, 4.2], [10.1, 3.97, 6.29], [2.14, 9.89, 8.38], [9.64, 4.57, 2.72], [8.55, 13.29, 4.4], [10.12, 0.83, 9.79], [13.71, 3.04, 7.05], [4.35, 9.59, 9.65], [13.02, 12.19, 9.92], [8.97, 4.99, 10.05]], "In": [[9.16, 8.23, 5.13], [3.82, 3.32, 3.45], [12.73, 7.33, 4.32], [5.88, 2.53, 5.41], [0.42, 11.66, 0.25], [5.29, 3.87, 11.81], [10.75, 13.94, 0.59], [2.4, 5.91, 10.3], [5.3, 8.36, 3.61], [8.95, 7.02, 1.3], [2.32, 1.7, 0.42], [5.15, 0.04, 9.62]], "Se": [[0.62, 3.32, 1.57], [3.11, 4.34, 13.21], [2.45, 0.46, 12.22], [11.98, 11.9, 13.27], [3.69, 8.06, 11.53], [5.28, 11.53, 10.79], [2.61, 10.3, 3.15], [10.66, 8.33, 3.06], [7.2, 6.62, 4.57], [11.51, 4.67, 4.41], [3.55, 6.39, 4.42], [0.26, 9.1, 12.85], [11.61, 11.56, 8.07], [1.11, 13.78, 2.19], [4.2, 11.52, 0.29], [9.34, 12.86, 10.9], [13.37, 9.97, 4.94], [10.29, 7.59, 7.39], [6.22, 13.72, 5.47], [4.15, 7.39, 1.16], [9.29, 9.43, 12.96], [3.21, 7.02, 7.93], [11.46, 3.62, 8.28], [6.64, 4.51, 0.21], [3.88, 3.79, 9.39], [0.15, 6.12, 6.06]], "Te": [[1.43, 12.43, 8.98], [0.03, 4.47, 10.92], [4.91, 10.14, 5.85], [11.47, 6.2, 13.4], [8.14, 2.45, 3.51], [6.6, 1.42, 11.7], [0.0, 8.53, 9.2], [0.31, 7.42, 1.94], [12.8, 1.27, 12.78], [8.04, 13.24, 0.14], [4.97, 1.45, 1.4], [6.6, 6.07, 10.44], [2.97, 1.09, 6.53], [12.79, 0.48, 6.71], [7.06, 2.83, 7.99], [10.99, 2.79, 1.26], [9.16, 10.97, 5.71], [11.41, 12.8, 3.12], [7.22, 9.82, 1.97]]}}, "density": {"method": "The volume that VASP's r²SCAN+rVV10 gave after the learned potential's quench.", "known_error": "It was about 4% under the measured density in 32 chalcogenide glasses and films.", "g_per_cm3": 5.42}, "thermal_conductivity": {"method": "Calculated by the harmonic theory of Allen and Feldman, in r²SCAN+rVV10 without spin, by our plane-wave PAW DFT code. That relaxed the cell's atoms again at its volume, to 0.003 eV/Å, and found its force constants by perturbation theory, at 300 eV and Γ. They were interpolated to 4×4×4 wavevectors. The long-ranged forces of the Born charges are left out in this cell, where the filled and empty levels at that k-point, which may be a defect's, lie within 0.5 eV, and the levels there are smeared by 0.05 eV. A mode's diffusivity sums its couplings to the others by the heat flux, and we gave that sum's delta function a Gaussian's standard deviation of 0.38 meV, which is four spacings of the lower half of the modes. The modes have Bose–Einstein statistics, and the structure is frozen at every temperature. Anharmonicity, the long free paths of sound waves, any electrons' heat and a film's interfaces are left out.", "known_error": "It usually reads low, and it failed its check on changes. For about 35 chalcogenide glasses and films at room temperature, it gave a median of about 0.75 of the measured value, and 0.6 to 1.15 for eight in ten. Most bulk selenides read about 0.7, as did Ge₂Sb₂Te₅, the best-measured film, while one laboratory's films and two Te-rich glasses mostly read high. It followed the changes among bulk Ge–Ga–Se glasses, but among like tellurides it did worse than assuming none. Other temperatures are unchecked, and many such glasses soften or crystallise below 600 K.", "at_300_k_w_per_m_k": 0.203, "along_x_y_and_z_at_300_k_w_per_m_k": [0.198, 0.2, 0.21], "by_temperature_w_per_m_k": {"100 K": 0.182, "150 K": 0.194, "200 K": 0.199, "250 K": 0.202, "300 K": 0.203, "400 K": 0.204, "500 K": 0.205, "600 K": 0.205}}, "run_times": ["r²SCAN+rVV10 relaxation, perturbation theory and Allen–Feldman sums in our DFT code (101 atoms): 890 s on 16 vCPUs (AMD EPYC)."]}